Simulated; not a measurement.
{"formula": "NaGdCl4", "space_group": "P-1", "property": "phonon spectrum", "method": {"name": "harmonic phonons by finite displacements in r²SCAN+rVV10", "program": "The DFT code for the forces and phonopy 4.13 for the interpolation, with our own scripts for the force constants and sums", "known_error": "In our tests of r²SCAN on magnetic insulators, mostly with a U, the highest optical frequency at Γ, without any longitudinal shift, was typically 1% from the measured one and at worst 35% (17 crystals), and the entropy, which lacks the spins' part, up to 22% too low (4)."}, "notes": ["The force constants are from frozen waves at 8 distinct wavevectors, on a superlattice that is at least 13 Å across.", "The LO–TO splitting is from Born charges and ε∞ found by perturbation theory with PBEsol, on the crystal as relaxed in PBEsol, so the longitudinal modes and the highest frequency are less sure than the rest.", "The optical frequencies at Γ are without the shift of the longitudinal modes.", "The sums over the modes are given whether or not the crystal survives to each temperature, and leave out anharmonicity, thermal expansion and the spins' part.", "An instability between the calculated wavevectors could be missed, as could a weak one to a uniform strain.", "The Debye temperature is that of a Debye spectrum with the same mean frequency, and can lie far from the usual one, which rests on the sound waves.", "The dispersion's lines are in the reciprocal axes of the conventional cell, and run from Γ up to the wave that doubles the primitive cell. A point with * is interpolated, which is least sure for the lowest branches, and can make a real mode imaginary. At ζ = 0 the longitudinal modes have their shift for that direction.", "Wavevectors q are in the reciprocal axes of the conventional cell.", "The remaining notes are on the crystal's structure and ground state.", "The gap of a halide in r²SCAN+rVV10 is typically 25 to 35% too narrow, by our tests.", "r²SCAN+rVV10 can choose the wrong magnetic order, or give one to a crystal that really has none."], "caution": "The crystal's structure or ground state is in some doubt; see the notes after the results.", "values": {"has_imaginary_modes": false, "highest_frequency_cm-1": 301, "optical_frequencies_at_gamma_cm-1": [60, 67, 75, 78, 80, 88, 95, 98, 105, 115, 116, 128, 130, 143, 149, 151, 151, 156, 167, 171, 173, 174, 182, 189, 209, 217, 223, 229, 238, 244, 246, 275, 275], "highest_longitudinal_frequency_at_gamma_cm-1": 301, "frequencies_at_zone_boundary_cm-1": {"q = (0, 0, 1/2)": [31, 34, 58, 61, 63, 72, 75, 85, 86, 98, 103, 109, 112, 116, 134, 136, 138, 147, 153, 156, 162, 164, 167, 174, 176, 189, 189, 204, 216, 227, 229, 238, 244, 271, 279, 289], "q = (1/2, 0, 1/2)": [35, 49, 52, 61, 63, 69, 77, 82, 85, 91, 99, 103, 109, 115, 140, 141, 142, 147, 150, 152, 157, 161, 174, 178, 180, 187, 201, 204, 223, 224, 234, 235, 246, 256, 276, 285], "q = (1/2, 0, 0)": [36, 48, 48, 54, 61, 66, 74, 74, 90, 95, 102, 104, 112, 115, 130, 131, 143, 146, 153, 158, 162, 162, 170, 178, 182, 186, 198, 204, 216, 227, 233, 238, 250, 263, 277, 288], "q = (0, 1/2, 0)": [38, 43, 45, 55, 65, 74, 79, 86, 90, 103, 108, 110, 113, 124, 134, 138, 139, 142, 151, 158, 165, 171, 175, 176, 187, 191, 199, 200, 220, 220, 236, 242, 242, 255, 273, 274], "q = (0, 1/2, 1/2)": [39, 50, 59, 70, 72, 76, 79, 80, 88, 93, 100, 103, 119, 128, 132, 135, 143, 145, 153, 158, 166, 169, 176, 178, 184, 199, 200, 209, 212, 214, 229, 233, 246, 248, 273, 283], "q = (1/2, 1/2, 1/2)": [39, 45, 60, 61, 72, 73, 75, 77, 81, 94, 98, 100, 109, 128, 133, 133, 152, 154, 155, 160, 165, 167, 169, 189, 189, 199, 205, 210, 211, 220, 220, 235, 242, 243, 276, 276], "q = (1/2, 1/2, 0)": [41, 46, 46, 65, 65, 73, 80, 83, 85, 99, 110, 110, 114, 116, 133, 140, 144, 151, 151, 156, 163, 166, 171, 176, 187, 189, 200, 205, 217, 227, 228, 237, 240, 245, 271, 287]}, "dispersion_cm-1": {"(ζ, 0, 0)": {"ζ = 0": [0, 0, 0, 60, 67, 75, 78, 81, 88, 97, 98, 105, 116, 119, 128, 130, 144, 151, 151, 156, 167, 171, 172, 174, 176, 186, 189, 212, 217, 223, 237, 238, 246, 266, 275, 290], "ζ = 1/4*": [22, 26, 45, 61, 64, 67, 71, 80, 90, 95, 97, 107, 113, 117, 129, 133, 145, 147, 152, 157, 164, 165, 172, 176, 179, 186, 195, 207, 218, 225, 234, 238, 249, 264, 277, 289], "ζ = 1/2": [36, 48, 48, 54, 61, 66, 74, 74, 90, 95, 102, 104, 112, 115, 130, 131, 143, 146, 153, 158, 162, 162, 170, 178, 182, 186, 198, 204, 216, 227, 233, 238, 250, 263, 277, 288]}, "(0, ζ, 0)": {"ζ = 0": [0, 0, 0, 60, 67, 75, 78, 81, 88, 96, 98, 105, 116, 117, 128, 132, 147, 150, 151, 155, 156, 169, 171, 174, 176, 189, 201, 217, 223, 227, 238, 243, 246, 254, 275, 277], "ζ = 1/4*": [22, 23, 41, 62, 67, 74, 78, 81, 91, 100, 100, 106, 115, 120, 131, 135, 143, 149, 151, 156, 162, 167, 173, 176, 180, 190, 197, 216, 220, 224, 237, 243, 244, 254, 274, 276], "ζ = 1/2": [38, 43, 45, 55, 65, 74, 79, 86, 90, 103, 108, 110, 113, 124, 134, 138, 139, 142, 151, 158, 165, 171, 175, 176, 187, 191, 199, 200, 220, 220, 236, 242, 242, 255, 273, 274]}, "(0, 0, ζ)": {"ζ = 0": [0, 0, 0, 60, 67, 77, 78, 82, 88, 95, 98, 105, 116, 116, 128, 131, 148, 151, 151, 156, 161, 171, 171, 174, 176, 182, 189, 213, 217, 223, 230, 238, 246, 271, 275, 290], "ζ = 1/4*": [20, 22, 42, 61, 65, 76, 77, 81, 88, 96, 103, 105, 111, 117, 131, 134, 145, 149, 153, 157, 160, 166, 170, 174, 177, 182, 190, 209, 217, 225, 230, 238, 245, 271, 277, 290], "ζ = 1/2": [31, 34, 58, 61, 63, 72, 75, 85, 86, 98, 103, 109, 112, 116, 134, 136, 138, 147, 153, 156, 162, 164, 167, 174, 176, 189, 189, 204, 216, 227, 229, 238, 244, 271, 279, 289]}}, "density_of_states": {"bin_width_cm-1": 20, "percent_of_modes": [0, 3, 6, 11, 9, 9, 6, 12, 11, 7, 7, 8, 5, 4, 2, 0]}, "mean_frequency_cm-1": 150, "mean_frequency_by_element_cm-1": {"Na": 137, "Gd": 110, "Cl": 163}, "debye_temperature_of_the_mean_frequency_K": 288, "widest_gap_cm-1": 0, "zero_point_energy_meV_per_atom": 27.9, "vibrational_free_energy_meV_per_atom": {"50 K": 27, "100 K": 22, "200 K": 0, "298 K": -33, "600 K": -178, "1000 K": -429}, "vibrational_entropy_J_per_K_mol_atoms": {"50 K": 4.9, "100 K": 13.8, "200 K": 27.7, "298 K": 36.9, "600 K": 53.8, "1000 K": 66.5}, "isochoric_heat_capacity_J_per_K_mol_atoms": {"50 K": 8.6, "100 K": 17.0, "200 K": 22.3, "298 K": 23.7, "600 K": 24.6, "1000 K": 24.8}, "isochoric_specific_heat_at_298_K_J_per_g_K": 0.441, "mean_on_site_force_constant_N_per_m": {"Na": 27, "Gd": 155, "Cl": 66}, "rms_displacement_along_one_axis_at_298_K_Å": {"Na": 0.164, "Gd": 0.111, "Cl": 0.143}, "rms_displacement_along_one_axis_at_0_K_Å": {"Na": 0.078, "Gd": 0.038, "Cl": 0.062}, "rms_displacement_by_axis_at_298_K_Å": {"Na": {"a": 0.165, "b": 0.173, "c": 0.154}, "Gd": {"a": 0.113, "b": 0.109, "c": 0.113}, "Cl": {"a": 0.148, "b": 0.148, "c": 0.139}}}, "structure": {"cell": {"a": 6.517, "b": 6.684, "c": 6.936, "alpha": 89.78, "beta": 88.49, "gamma": 80.25}, "sites": [["Na", "2i", 0.2234, 0.1899, 0.0434], ["Gd", "2i", 0.2114, 0.7014, 0.443], ["Cl", "2i", 0.0589, 0.497, 0.7504], ["Cl", "2i", 0.0861, -0.0042, 0.7177], ["Cl", "2i", 0.3987, 0.7833, 0.1233], ["Cl", "2i", 0.4221, 0.3032, 0.3836]], "relaxed_in": "r²SCAN+rVV10", "starting_structure": "a calculated one from the Materials Project"}, "ground_state": {"method": "r²SCAN+rVV10", "program": "dft", "energy_above_hull_meV_per_atom": 8, "magnetic_order": "antiferromagnetic", "kind_of_order_is_decided_in_this_method": false}, "notes_on_the_results": {"notes": ["The zone's boundary is listed only where a wave doubles the cell. The softest mode there has 60% of its kinetic energy on Gd and 39% on Cl, and moves the atoms mostly along b.", "The spectrum has no gap wider than 6 cm⁻¹.", "The forces are those of its calculated antiferromagnetic order at 0 K.", "The remaining notes are on the crystal's structure and ground state.", "The magnetic order is undecided, since the lowest states are too close to rank with confidence."]}, "run_times": {"this_property": ["r²SCAN+rVV10 single point, 163 runs (spin-polarised): from 15 s (24 atoms, 24 k-points) to 48 s (48 atoms, 12 k-points) on 16 vCPUs (AMD EPYC), summing to 86 min.", "PBEsol single point (24 atoms, 16 k-points, spin-polarised): 29 s on 4 vCPUs (AMD EPYC).", "PBEsol single point (24 atoms, 72 k-points, spin-polarised): 21 s on 16 vCPUs (AMD EPYC).", "PBEsol relaxation (24 atoms, 16 k-points, spin-polarised, 8 steps): 18 s on 16 vCPUs (AMD EPYC).", "PBEsol single point with band energies, 2 runs (24 atoms, 72 k-points, spin-polarised): 15 s (bands at 7 k-points) and 58 s (bands at 94 k-points) on 16 vCPUs (AMD EPYC).", "PBEsol DFPT permittivity and Born charges with their ground state (24 atoms, 32 k-points, further k-points of its own for the field's response, spin-polarised): 90 s on 16 vCPUs (AMD EPYC).", "phonopy, phonon spectrum and thermal properties from given force constants (12 atoms): 5 s on 4 vCPUs (AMD EPYC).", "phonopy, phonon density of states from given force constants (12 atoms): 3 s on 4 vCPUs (AMD EPYC).", "phonopy, phonon dispersion from given force constants (12 atoms): 2 s on 4 vCPUs (AMD EPYC).", "Together these used 24 vCPU-hours."]}}